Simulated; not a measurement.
{"formula": "Cs2ThBr2Cl4", "space_group": "C2/m", "property": "refractive index and optical absorption", "method": {"name": "r²SCAN+rVV10 by independent particles, moved to HSE06's gap, without excitons, local fields, phonons or spin–orbit coupling", "program": "dft", "known_error": "In our tests on 54 crystals with direct gaps over 1.2 eV, it missed the refractive index measured below the gap by 3% on average, while Abbe numbers were about a quarter too high, and absorption near the edge was often only half the measured."}, "notes": ["The onsets rest on HSE06's gap, which is too narrow in such halides, and leave out excitons, which lower a real edge and so take back part of that error. In our tests on five, that gap lay from 1.5 eV under the measured edge of absorption to 0.3 above it.", "Coordinates of k are in the reciprocal axes of the conventional cell.", "The remaining notes are on the crystal's structure and ground state.", "The gap of a halide in r²SCAN+rVV10 is typically 25 to 35% too narrow, by our tests."], "caution": "Some of these results are doubtful; see the notes after them.", "structure": {"cell": {"a": 13.421, "b": 7.588, "c": 6.084, "beta": 91.28}, "sites": [["Cs", "4i", 0.3398, 0, 0.2623], ["Th", "2a", 0, 0, 0], ["Br", "4i", 0.1775, 0, 0.7525], ["Cl", "8j", 0.0816, 0.2567, 0.2462]], "relaxed_in": "r²SCAN+rVV10", "starting_structure": "a calculated one from the Alexandria database"}, "values": {"refractive_index_at_long_wavelengths": 1.75, "electronic_permittivity": 3.07, "refractive_index_at_589_nm": 1.78, "refractive_index_at_589_nm_by_polarisation": {"at 25° from c": 1.76, "along b": 1.78, "at 24° from a": 1.8}, "birefringence_at_long_wavelengths": 0.039, "birefringence_at_589_nm": 0.044, "abbe_number": 38, "onset_of_direct_absorption_at_1_per_μm_eV": 5.98, "onset_above_band_gap_eV": 0.17, "onset_of_direct_absorption_at_10_per_μm_eV": 6.03, "direct_absorption_at_589_nm_per_μm": 0, "efficiency_of_an_ideal_solar_cell_0.5_μm_thick_by_direct_absorption_percent": 0.0}, "ground_state": {"method": "r²SCAN+rVV10", "program": "dft", "energy_above_hull_meV_per_atom": 11, "magnetic_order": "none"}, "notes_on_the_results": {"notes": ["Every transition is moved up by 0.95 eV, which makes the least direct gap 5.81 eV, as in HSE06. That is also its band gap.", "The transition across r²SCAN+rVV10's least direct gap, at a point near k = (0.24, 0.29, −0.33), is forbidden or nearly so: its Kane energy 2|p|²/m is under 0.01 eV. The first transition at that point whose mean Kane energy is 1 eV or more lies 0.89 eV higher.", "Some polarisation reaches 1 per μm at 5.91 eV, and at 6.00 eV all of them do, a spread of 0.09 eV. The first polarisation lies at 44° from c and the last at 25° from c, 68° apart. In between, the strongest absorption falls back to 0.92 per μm, at 5.95 eV.", "Up to 13 eV, the mean ε₂, smoothed by 0.1 eV, has peaks of 3.2 at 6.8 eV, 2.9 at 7.7 eV and 3.9 at 9.7 eV.", "Spin–orbit coupling, which is left out, narrows the least direct gap by 0.10 eV, and may move the onsets by as much."]}, "run_times": {"this_property": ["HSE06 single point with band energies (9 atoms, 24 k-points, bands at 6 k-points): 16 s on 16 vCPUs (Intel Xeon).", "r²SCAN+rVV10 single point with independent-particle optics (9 atoms, 50 k-points, 102 bands, k·p interpolation between the k-points): 49 s on 4 vCPUs (Intel Xeon).", "r²SCAN+rVV10 single point with independent-particle optics (9 atoms, 50 k-points, 1 k-point for the optics, 41 empty bands): 27 s on 4 vCPUs (Intel Xeon).", "Together these used 9.3 vCPU-minutes."]}}